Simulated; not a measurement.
{"series": "Core levels after adsorption of AlMe3 on bare HfO₂", "what_changes": "its form and face", "about": "These values are gathered from the members' own records, and the series may have further members that aren't given here. A pair of members is compared in the methods that have both. The methods disagree on it if two put it in opposite orders, each by more than any stated margin, and it's otherwise too close to tell if one is within that margin. Signs are counted likewise. A percentage is null where the mean size is within the margin. Agreement between methods doesn't show that they're right.", "quantities": [{"quantity": "Al 2p3/2 binding energy from the clean face's vacuum level, in eV", "methods_and_checks": ["Plane-wave PAW DFT in VASP 6.6.1, as the difference of total energies with and without a core hole, corrected on a surface for the hole's periodic images. Each functional takes the same structure, which r²SCAN+rVV10 in our DFT code relaxed, mostly from a learned potential's proposal. Each element's binding energies are tied to one measured line, so the functionals' agreement on their size shows little, and it's their changes between members that test them. The runs have a frozen core, and on our test molecules r²SCAN's 2p shifts of Al, Si, P and S were on average 6 to 7% larger than all-electron PySCF's, by up to 0.6 eV, and some metals' were off by as large a share or more. A small shift whose initial- and final-state parts nearly cancel can be off by a larger one. A member with unlike atoms of an element gives the sort that its note names. Unless the quantity names an element, that atom can be of another element from one member to the next, as the one that binds comes first. Outside metals each face has its own zero, its vacuum level, so a change of binding energy between faces includes that of their potentials, and spectra wouldn't show it as it stands. Members can differ in their site and coverage, and their own records have the known errors."], "members": [{"member": "bare monoclinic HfO₂(-111)", "note": "2p3/2 of Al in AlMe3, bonded to 3 C, and to O of the surface; its sort is unchecked against measurements", "r²SCAN": 77.51, "HSE06": 77.44, "PBEsol": 77.43}, {"member": "bare monoclinic HfO₂(001)", "note": "2p3/2 of Al in AlMe3, bonded to 3 C, and to O of the surface; its sort is unchecked against measurements", "r²SCAN": 78.22, "HSE06": 78.18, "PBEsol": 78.1}], "agreement": {"margin": 0.1, "all methods": {"on_each_member's_sign": {"agree": 2, "disagree": 0}, "on_each_pair's_order": {"agree": 1, "disagree": 0}}, "HSE06 against r²SCAN": {"on_each_member's_sign": {"agree": 2, "disagree": 0}, "on_each_pair's_order": {"agree": 1, "disagree": 0}, "mean_difference": -0.055, "mean_absolute_difference_as_percent_of_the_mean_size": 0.1, "mean_absolute_difference_in_changes_between_members_as_percent_of_their_mean_size": 4.2}, "PBEsol against r²SCAN": {"on_each_member's_sign": {"agree": 2, "disagree": 0}, "on_each_pair's_order": {"agree": 1, "disagree": 0}, "mean_difference": -0.1, "mean_absolute_difference_as_percent_of_the_mean_size": 0.1, "mean_absolute_difference_in_changes_between_members_as_percent_of_their_mean_size": 5.6}}}, {"quantity": "shift from free AlMe3's Al bonded to 3 C, in eV", "methods_and_checks": ["Plane-wave PAW DFT in VASP 6.6.1, as the difference of total energies with and without a core hole, corrected on a surface for the hole's periodic images. Each functional takes the same structure, which r²SCAN+rVV10 in our DFT code relaxed, mostly from a learned potential's proposal. Each element's binding energies are tied to one measured line, so the functionals' agreement on their size shows little, and it's their changes between members that test them. The runs have a frozen core, and on our test molecules r²SCAN's 2p shifts of Al, Si, P and S were on average 6 to 7% larger than all-electron PySCF's, by up to 0.6 eV, and some metals' were off by as large a share or more. A small shift whose initial- and final-state parts nearly cancel can be off by a larger one. A member with unlike atoms of an element gives the sort that its note names. Unless the quantity names an element, that atom can be of another element from one member to the next, as the one that binds comes first. Outside metals each face has its own zero, its vacuum level, so a change of binding energy between faces includes that of their potentials, and spectra wouldn't show it as it stands. Members can differ in their site and coverage, and their own records have the known errors."], "members": [{"member": "bare monoclinic HfO₂(-111)", "note": "2p3/2 of Al in AlMe3, bonded to 3 C, and to O of the surface; counted from free AlMe3's Al bonded to 3 C; its sort is unchecked against measurements", "r²SCAN": -1.83, "HSE06": -1.86, "PBEsol": -1.89}, {"member": "bare monoclinic HfO₂(001)", "note": "2p3/2 of Al in AlMe3, bonded to 3 C, and to O of the surface; counted from free AlMe3's Al bonded to 3 C; its sort is unchecked against measurements", "r²SCAN": -1.12, "HSE06": -1.13, "PBEsol": -1.21}], "agreement": {"margin": 0.1, "all methods": {"on_each_member's_sign": {"agree": 2, "disagree": 0}, "on_each_pair's_order": {"agree": 1, "disagree": 0}}, "HSE06 against r²SCAN": {"on_each_member's_sign": {"agree": 2, "disagree": 0}, "on_each_pair's_order": {"agree": 1, "disagree": 0}, "mean_difference": -0.02, "mean_absolute_difference_as_percent_of_the_mean_size": 1.4, "mean_absolute_difference_in_changes_between_members_as_percent_of_their_mean_size": 2.8}, "PBEsol against r²SCAN": {"on_each_member's_sign": {"agree": 2, "disagree": 0}, "on_each_pair's_order": {"agree": 1, "disagree": 0}, "mean_difference": -0.075, "mean_absolute_difference_as_percent_of_the_mean_size": 5.1, "mean_absolute_difference_in_changes_between_members_as_percent_of_their_mean_size": 4.2}}}, {"quantity": "C 1s binding energy from the clean face's vacuum level, in eV", "methods_and_checks": ["Plane-wave PAW DFT in VASP 6.6.1, as the difference of total energies with and without a core hole, corrected on a surface for the hole's periodic images. Each functional takes the same structure, which r²SCAN+rVV10 in our DFT code relaxed, mostly from a learned potential's proposal. Each element's binding energies are tied to one measured line, so the functionals' agreement on their size shows little, and it's their changes between members that test them. The runs have a frozen core, and on our test molecules r²SCAN's 2p shifts of Al, Si, P and S were on average 6 to 7% larger than all-electron PySCF's, by up to 0.6 eV, and some metals' were off by as large a share or more. A small shift whose initial- and final-state parts nearly cancel can be off by a larger one. A member with unlike atoms of an element gives the sort that its note names. Unless the quantity names an element, that atom can be of another element from one member to the next, as the one that binds comes first. Outside metals each face has its own zero, its vacuum level, so a change of binding energy between faces includes that of their potentials, and spectra wouldn't show it as it stands. Members can differ in their site and coverage, and their own records have the known errors."], "members": [{"member": "bare monoclinic HfO₂(-111)", "note": "1s of C in AlMe3, bonded to 3 H and Al, and to Hf of the surface; its sort is unchecked against measurements", "r²SCAN": 288.63, "HSE06": 288.66, "PBEsol": 288.71}, {"member": "bare monoclinic HfO₂(001)", "note": "1s of C in AlMe3, bonded to 3 H and Al, and to Hf of the surface; its sort is unchecked against measurements", "r²SCAN": 289.18, "HSE06": 289.24, "PBEsol": 289.24}], "agreement": {"margin": 0.1, "all methods": {"on_each_member's_sign": {"agree": 2, "disagree": 0}, "on_each_pair's_order": {"agree": 1, "disagree": 0}}, "HSE06 against r²SCAN": {"on_each_member's_sign": {"agree": 2, "disagree": 0}, "on_each_pair's_order": {"agree": 1, "disagree": 0}, "mean_difference": 0.045, "mean_absolute_difference_as_percent_of_the_mean_size": 0.0, "mean_absolute_difference_in_changes_between_members_as_percent_of_their_mean_size": 5.5}, "PBEsol against r²SCAN": {"on_each_member's_sign": {"agree": 2, "disagree": 0}, "on_each_pair's_order": {"agree": 1, "disagree": 0}, "mean_difference": 0.07, "mean_absolute_difference_as_percent_of_the_mean_size": 0.0, "mean_absolute_difference_in_changes_between_members_as_percent_of_their_mean_size": 3.6}}}, {"quantity": "shift from free AlMe3's C bonded to 3 H and Al, in eV", "methods_and_checks": ["Plane-wave PAW DFT in VASP 6.6.1, as the difference of total energies with and without a core hole, corrected on a surface for the hole's periodic images. Each functional takes the same structure, which r²SCAN+rVV10 in our DFT code relaxed, mostly from a learned potential's proposal. Each element's binding energies are tied to one measured line, so the functionals' agreement on their size shows little, and it's their changes between members that test them. The runs have a frozen core, and on our test molecules r²SCAN's 2p shifts of Al, Si, P and S were on average 6 to 7% larger than all-electron PySCF's, by up to 0.6 eV, and some metals' were off by as large a share or more. A small shift whose initial- and final-state parts nearly cancel can be off by a larger one. A member with unlike atoms of an element gives the sort that its note names. Unless the quantity names an element, that atom can be of another element from one member to the next, as the one that binds comes first. Outside metals each face has its own zero, its vacuum level, so a change of binding energy between faces includes that of their potentials, and spectra wouldn't show it as it stands. Members can differ in their site and coverage, and their own records have the known errors."], "members": [{"member": "bare monoclinic HfO₂(-111)", "note": "1s of C in AlMe3, bonded to 3 H and Al, and to Hf of the surface; counted from free AlMe3's C bonded to 3 H and Al; its sort is unchecked against measurements", "r²SCAN": -0.83, "HSE06": -0.82, "PBEsol": -0.84}, {"member": "bare monoclinic HfO₂(001)", "note": "1s of C in AlMe3, bonded to 3 H and Al, and to Hf of the surface; counted from free AlMe3's C bonded to 3 H and Al; its sort is unchecked against measurements", "r²SCAN": -0.27, "HSE06": -0.24, "PBEsol": -0.31}], "agreement": {"margin": 0.1, "all methods": {"on_each_member's_sign": {"agree": 2, "disagree": 0}, "on_each_pair's_order": {"agree": 1, "disagree": 0}}, "HSE06 against r²SCAN": {"on_each_member's_sign": {"agree": 2, "disagree": 0}, "on_each_pair's_order": {"agree": 1, "disagree": 0}, "mean_difference": 0.02, "mean_absolute_difference_as_percent_of_the_mean_size": 3.6, "mean_absolute_difference_in_changes_between_members_as_percent_of_their_mean_size": 3.6}, "PBEsol against r²SCAN": {"on_each_member's_sign": {"agree": 2, "disagree": 0}, "on_each_pair's_order": {"agree": 1, "disagree": 0}, "mean_difference": -0.025, "mean_absolute_difference_as_percent_of_the_mean_size": 4.5, "mean_absolute_difference_in_changes_between_members_as_percent_of_their_mean_size": 5.4}}}, {"quantity": "shift from the substrate's own line, of a surface atom that the species has changed, in eV", "methods_and_checks": ["Plane-wave PAW DFT in VASP 6.6.1, as the difference of total energies with and without a core hole, corrected on a surface for the hole's periodic images. Each functional takes the same structure, which r²SCAN+rVV10 in our DFT code relaxed, mostly from a learned potential's proposal. Each element's binding energies are tied to one measured line, so the functionals' agreement on their size shows little, and it's their changes between members that test them. The runs have a frozen core, and on our test molecules r²SCAN's 2p shifts of Al, Si, P and S were on average 6 to 7% larger than all-electron PySCF's, by up to 0.6 eV, and some metals' were off by as large a share or more. A small shift whose initial- and final-state parts nearly cancel can be off by a larger one. A member with unlike atoms of an element gives the sort that its note names. Unless the quantity names an element, that atom can be of another element from one member to the next, as the one that binds comes first. Outside metals each face has its own zero, its vacuum level, so a change of binding energy between faces includes that of their potentials, and spectra wouldn't show it as it stands. Members can differ in their site and coverage, and their own records have the known errors."], "members": [{"member": "bare monoclinic HfO₂(-111)", "note": "4f7/2 of surface Hf bonded to 6 O, and to C of the species; its sort is unchecked against measurements", "r²SCAN": 0.03, "HSE06": 0.04, "PBEsol": 0.01}, {"member": "bare monoclinic HfO₂(001)", "note": "4f7/2 of surface Hf bonded to 5 O, and to C of the species; its sort is unchecked against measurements", "r²SCAN": 0.11, "HSE06": 0.12, "PBEsol": 0.1}], "agreement": {"margin": 0.1, "all methods": {"on_each_member's_sign": {"agree": 0, "disagree": 0, "too_close_to_tell": 2}, "on_each_pair's_order": {"agree": 0, "disagree": 0, "too_close_to_tell": 1}}, "HSE06 against r²SCAN": {"on_each_member's_sign": {"agree": 1, "disagree": 0, "too_close_to_tell": 1}, "on_each_pair's_order": {"agree": 0, "disagree": 0, "too_close_to_tell": 1}, "mean_difference": 0.01, "mean_absolute_difference_as_percent_of_the_mean_size": null, "mean_absolute_difference_in_changes_between_members_as_percent_of_their_mean_size": null}, "PBEsol against r²SCAN": {"on_each_member's_sign": {"agree": 0, "disagree": 0, "too_close_to_tell": 2}, "on_each_pair's_order": {"agree": 0, "disagree": 0, "too_close_to_tell": 1}, "mean_difference": -0.015, "mean_absolute_difference_as_percent_of_the_mean_size": null, "mean_absolute_difference_in_changes_between_members_as_percent_of_their_mean_size": null}}}]}